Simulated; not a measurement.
{"formula": "AgMg(SO4)2", "space_group": "P2_1/c", "property": "relaxed structure and formation energy", "method": {"name": "r²SCAN", "program": "dft", "known_error": "On oxides and halides in our tests, it missed measured formation enthalpies by 0.07 eV per atom and volumes by 1% on average. Its competing phases and elements may have used any of our builds. Put on one zero, their energies agreed within 0.13 meV per atom in nine of ten, but about one magnetic run in fifty ended in another state."}, "notes": ["A learned potential took the relaxation's first steps, and DFT finished it. No distortion of lower symmetry was looked for, except any that an order of spins or orbitals brings, so the crystal may be unstable against one.", "The hull is built from a list of measured and predicted phases of these elements, in the same method. Most of those were relaxed by a learned potential and then loosely by DFT, which in a few left the potential's cell as it was.", "In our tests the cohesive energies of 22 transition metals missed by 0.4 eV per atom on average, and a compound carries its elements' errors in proportion.", "A label such as O1 counts that element's sites, in the structure's order.", "Through its 6 O, Ag shares edges with 2 Mg, and corners with 6 S. Through its 6 O, Mg shares edges with 2 Ag, and corners with 6 S. Through its 4 O, S shares corners with 3 Ag and 3 Mg.", "Our list of phases has no other structure of this formula, so none was compared.", "r²SCAN can choose the wrong magnetic order, or give one to a crystal that really has none."], "caution": "Some of these results are doubtful; see the notes after them.", "values": {"formation_energy_eV_per_atom": -1.579, "energy_above_hull_meV_per_atom": 0, "cohesive_energy_eV_per_atom": 4.35, "band_gap_eV": 0.85, "gap_is_direct": false, "least_direct_gap_eV": 0.87, "density_g_per_cm3": 3.59, "volume_Å3_per_atom": 12.51, "magnetic_order": "antiferromagnetic", "kind_of_order_is_decided_in_this_method": true, "net_moment_μB_per_formula_unit": 0.0, "dimensions_of_bonding": 3, "is_polar": false, "nearest_neighbours_Å": {"S–O": 1.46, "Mg–O": 2.04, "Ag–O": 2.11}, "neighbours": {"Ag": "6 O (2 at 2.11, 2 at 2.18 and 2 at 2.83 Å) [2 more O at 3.27 Å]", "Mg": "6 O (2 at 2.04, 2 at 2.07 and 2 at 2.15 Å) [MgO₆ octahedron, angles 83 to 97°]", "S": "4 O (2 at 1.46, 1 at 1.47 and 1 at 1.52 Å)", "O1": "1 S at 1.46 Å and 1 Mg at 2.04 Å", "O2": "1 S at 1.52 Å, 1 Mg at 2.15 Å and 1 Ag at 2.18 Å", "O3": "1 S at 1.47 Å and 1 Ag at 2.11 Å (S–O–Ag 132°)", "O4": "1 S at 1.46 Å, 1 Mg at 2.07 Å and 1 Ag at 2.83 Å"}, "shortest_distances_of_other_pairs_Å": {"Ag–Mg": 3.53}, "lowest_mixture_of_other_formulas": [{"formula": "MgSO4", "space_group": "Cmcm", "share_of_atoms": 0.5, "formation_energy_eV_per_atom": -2.123, "structure_is_from": "the Materials Project"}, {"formula": "AgSO4", "space_group": "C2/c", "share_of_atoms": 0.5, "formation_energy_eV_per_atom": -1.013, "structure_is_from": "the Materials Project"}], "energy_above_that_mixture_meV_per_atom": -11}, "structure": {"cell": {"a": 4.978, "b": 8.581, "c": 8.29, "beta": 122.02}, "sites": [["Ag", "2a", 0, 0, 0], ["Mg", "2d", 0.5, 0, 0.5], ["S", "4e", 0.1989, 0.1798, 0.7288], ["O", "4e", 0.1193, 0.6387, 0.927], ["O", "4e", 0.2154, 0.1447, 0.2542], ["O", "4e", 0.2778, 0.1168, 0.9145], ["O", "4e", 0.4399, 0.1298, 0.6895]], "relaxed_in": "r²SCAN", "before_relaxation": {"source": "a guess, made by putting other elements into another crystal's structure, and relaxing or resizing it with learned potentials", "space_group": "P2_1/c", "cell": {"a": 4.997, "b": 8.647, "c": 8.266, "beta": 122.07}, "sites": [["Ag", "2a", 0, 0, 0], ["Mg", "2d", 0.5, 0, 0.5], ["S", "4e", 0.1971, 0.179, 0.7312], ["O", "4e", 0.1211, 0.6368, 0.922], ["O", "4e", 0.2146, 0.1466, 0.2543], ["O", "4e", 0.2772, 0.1211, 0.9203], ["O", "4e", 0.434, 0.1266, 0.6907]]}}, "notes_on_the_results": {"notes": ["The formation energy is relative to fcc Ag, hcp Mg, orthorhombic S₈ and O₂ molecules.", "The relaxed crystal is itself among the listed phases, one built by analogy with a form of CuMgS₂O₈.", "The band gap is indirect, from a point near k = (0.47, 0.29, −0.22) to a point near k = (0.28, 0.42, −0.53). The least direct gap lies at a point near k = (0.47, 0.33, −0.6). Here k is in the reciprocal axes of the conventional cell.", "Without a U, the gap in r²SCAN of a compound with moments on an open d shell can be several times too narrow."]}, "run_times": {"relaxation_and_ground_state": ["The learned potential PET-MAD, first guess at the structure, which DFT may not use (24 atoms): 13 s on 4 vCPUs (AMD EPYC).", "r²SCAN single point, 15 runs (spin-polarised): from 7 s (24 atoms, 36 k-points) to 25 s (48 atoms, 32 k-points, light settings) on 16 vCPUs (AMD EPYC), summing to 3.7 min.", "r²SCAN single point (24 atoms, 72 k-points, light settings): 10 s on 4 vCPUs (AMD EPYC).", "r²SCAN relaxation, 2 runs (24 atoms, 72 k-points, spin-polarised, 7 steps): 26 to 32 s each on 16 vCPUs (AMD EPYC).", "r²SCAN single point with band energies, 2 runs (24 atoms, 144 k-points, spin-polarised): 29 s (bands at 69 k-points) and 32 s (bands at 200 k-points) on 16 vCPUs (AMD EPYC).", "Together these used 92 vCPU-minutes."]}}